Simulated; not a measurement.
{"formula": "Ca6Mg2Rh", "space_group": "Fm-3m", "property": "plasma frequency and Fermi velocity", "method": {"name": "r²SCAN", "program": "The DFT code and BoltzTraP2 26.3.1", "known_error": "In our tests on 28 metals, its plasma frequencies missed the measured ones by 13% in the median and were mostly too high, most of all in the magnets Fe and FeSn, at 1.7 and 2.6 times the measured."}, "notes": ["BoltzTraP2 interpolated the bands from 413 irreducible k-points. The sums over the Fermi surface are at 300 K, without spin–orbit coupling. The plasma frequency is Drude's, unscreened. All electrons are taken to have one mean free path λ, which isn't calculated. Correlations that make electrons heavier are left out."], "structure": {"cell": {"a": 10.806}, "sites": [["Ca", "24e", 0.2495, 0, 0], ["Mg", "8c", 0.25, 0.25, 0.25], ["Rh", "4a", 0, 0, 0]], "relaxed_in": "r²SCAN", "starting_structure": "a calculated one from the Alexandria database"}, "values": {"plasma_frequency_eV": 3.46, "rms_fermi_velocity_1e5_m_per_s": 4.91, "resistivity_times_mean_free_path_1e-16_ohm_m2": 21.5}, "ground_state": {"method": "r²SCAN", "program": "dft", "energy_above_hull_meV_per_atom": 72, "magnetic_order": "none"}, "notes_on_the_results": {"notes": ["On their own k-mesh, these sums have 0.67 states per eV and atom at the Fermi level."]}, "run_times": {"this_property": ["r²SCAN single point with band energies, 3 runs (9 atoms, 5×5×5 k-mesh): from 10 s (bands at 16 k-points) to 18 s (bands at 72 k-points) on 4 vCPUs (AMD EPYC), summing to 42 s.", "r²SCAN single point with band energies, 6 runs (9 atoms, 5×5×5 k-mesh): from 7 s (bands at 165 k-points) to 16 s (bands at 320 k-points) on 16 vCPUs, summing to 77 s.", "BoltzTraP2, band interpolation and Boltzmann transport, 5 runs (9 atoms, 7 bands): from 3 s (72 irreducible k-points) to 6 s (413 irreducible k-points) on 4 vCPUs, summing to 21 s.", "Together these used 25 vCPU-minutes."]}}